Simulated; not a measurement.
{"formula": "SrOs2P2", "space_group": "I4/mmm", "property": "Bader charges", "method": {"name": "r²SCAN, with Bader's analysis of the density", "program": "our DFT code", "known_error": "In our tests on over 100 crystals, our DFT code's and VASP's mean charges of an element differed by 0.01 e in the median, and by about 0.3 e at most, in perchlorates, where our DFT code's match a calculation with all the electrons."}, "notes": ["A Bader charge is not an oxidation state: in a salt it's usually smaller, and in an alloy it also counts how the atoms share the space.", "Our own script averages the atoms' charges, and gives any maximum of the density on a bond between two like atoms of a non-metal or metalloid to those atoms.", "Electrons between the atoms, as in an electride, count as an atom's unless the density has a maximum there.", "The values leave out spin–orbit coupling."], "structure": {"cell": {"a": 4.055, "c": 11.374}, "sites": [["Sr", "2a", 0, 0, 0], ["Os", "4d", 0, 0.5, 0.25], ["P", "4e", 0, 0, 0.3503]], "relaxed_in": "r²SCAN", "starting_structure": "a calculated one from the Materials Project"}, "values": {"mean_charges_e": {"Sr": 1.46, "Os": -0.28, "P": -0.45}, "mean_basin_volumes_Å3": {"Sr": 18.5, "Os": 18.9, "P": 18.6}}, "ground_state": {"method": "r²SCAN", "program": "our DFT code", "energy_above_hull_meV_per_atom": 0, "magnetic_order": "none"}, "run_times": {"this_property": ["Our DFT code, r²SCAN single point with Bader charges (5 atoms, 864 k-points): 13 s on 4 vCPUs (AMD EPYC)."]}}